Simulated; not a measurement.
{"formula": "LuPO4", "space_group": "I4_1/amd", "property": "electric field gradients and quadrupole couplings", "method": {"name": "r²SCAN", "program": "dft", "known_error": "In our tests on 74 crystals, 83 quadrupole couplings of various elements lay typically 10% from the measured ones, and within 25% four times in five, though small ones can be far off."}, "notes": ["The gradients are for atoms at rest. Vzz is the tensor's principal value of largest size. A coupling is the size of eQVzz/h, for the isotope's tabulated quadrupole moment Q (Stone, IAEA, INDC(NDS)-0833, 2021).", "Spin–orbit coupling is left out, which can move the gradients at and beside Lu. In our tests it moved some heavy elements' by next to nothing, and Bi's in Bi₂Se₃ by over half.", "The remaining notes are on the crystal's structure and ground state.", "The gap in r²SCAN is typically 20 to 30% too narrow, by our tests."], "structure": {"origin_choice": 2, "cell": {"a": 6.796, "c": 5.955}, "sites": [["Lu", "4a", 0, 0.75, 0.125], ["P", "4b", 0, 0.25, 0.375], ["O", "16h", 0, 0.0733, 0.213]], "relaxed_in": "r²SCAN", "starting_structure": "a measured one from the Crystallography Open Database"}, "values": {"sites": {"Lu": {"Vzz_1e21_V_per_m2": -3.33, "asymmetry": 0.0, "isotope": "175Lu", "quadrupole_coupling_size_MHz": 281, "highest_NQR_line_MHz": 60.2}, "P": {"Vzz_1e21_V_per_m2": -0.82, "asymmetry": 0.0}, "O": {"Vzz_1e21_V_per_m2": 9.13, "asymmetry": 0.19, "Vzz_axis": "towards a neighbouring P", "isotope": "17O", "quadrupole_coupling_size_MHz": 5.65, "highest_NQR_line_MHz": 1.68}}}, "ground_state": {"method": "r²SCAN", "program": "dft", "energy_above_hull_meV_per_atom": 0, "magnetic_order": "none"}, "notes_on_the_results": {"notes": ["By Löwdin's projections, O's p orbital along the axis of Vzz holds 1.55 electrons, and the two across it 1.77 each on average. These counts move charge from anions to cations, so they compare only between sites with like neighbours, and to about 0.03 electron. In our tests such counts followed large changes of a gradient, but not always those of about 10%."]}, "run_times": {"this_property": ["r²SCAN single point with electric field gradients (12 atoms, 256 k-points): 9 s on 4 vCPUs (AMD EPYC).", "r²SCAN single point (12 atoms, 256 k-points): 12 s on 4 vCPUs (AMD EPYC).", "Together these used 84 vCPU-seconds."]}}